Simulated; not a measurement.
{"formula": "NbCrGaC", "space_group": "P-6m2", "property": "Bader charges", "method": {"name": "r²SCAN, with Bader's analysis of the density", "program": "our DFT code", "known_error": "In our tests on over 100 crystals, our DFT code's and VASP's mean charges of an element differed by 0.01 e in the median, and by about 0.3 e at most, in perchlorates, where our DFT code's match a calculation with all the electrons."}, "notes": ["Sites are numbered by element in the order of the structure's list, and are given only where an element's atoms differ by 0.05 e or more.", "A Bader charge is not an oxidation state: in a salt it's usually smaller, and in an alloy it also counts how the atoms share the space.", "Our own script averages the atoms' charges, and gives any maximum of the density on a bond between two like atoms of a non-metal or metalloid to those atoms.", "Electrons between the atoms, as in an electride, count as an atom's unless the density has a maximum there.", "The remaining notes are on the crystal's structure and ground state.", "r²SCAN puts the magnetic metals Cr, Fe and Co too low in energy beside many of their compounds, so one that has been made can seem unstable, most of all where that element is among its competing phases.", "r²SCAN can give a metal moments that are too large, or that the real one lacks, and can choose the wrong order."], "structure": {"cell": {"a": 3.033, "c": 13.179}, "sites": [["Nb", "2g", 0, 0, 0.3317], ["Cr", "2h", "1/3", "2/3", 0.1571], ["Ga", "1a", 0, 0, 0], ["Ga", "1d", "1/3", "2/3", 0.5], ["C", "2i", "2/3", "1/3", 0.2295]], "relaxed_in": "r²SCAN", "starting_structure": "a calculated one from the Open Quantum Materials Database"}, "values": {"mean_charges_e": {"Nb": 1.18, "Cr": 1.03, "Ga": -0.53, "C": -1.69}, "charges_of_unlike_sites_e": {"Ga1": -0.43, "Ga2": -0.62}, "mean_basin_volumes_Å3": {"Nb": 13.7, "Cr": 9.9, "Ga": 18.3, "C": 10.6}}, "ground_state": {"method": "r²SCAN", "program": "our DFT code", "energy_above_hull_meV_per_atom": 59, "magnetic_order": "antiferromagnetic"}, "run_times": {"this_property": ["Our DFT code, r²SCAN single point with Bader charges (16 atoms, 512 k-points, spin-polarised): 22 s on 16 vCPUs (AMD EPYC)."]}}